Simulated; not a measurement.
{"formula": "KCuF6", "space_group": "R-3m", "property": "electric field gradients and quadrupole couplings", "method": {"name": "r²SCAN", "program": "dft", "known_error": "In our tests on 74 crystals, 83 quadrupole couplings of various elements lay typically 10% from the measured ones, and within 25% four times in five, though small ones can be far off."}, "notes": ["The gradients are for atoms at rest. Vzz is the tensor's principal value of largest size. A coupling is the size of eQVzz/h, for the isotope's tabulated quadrupole moment Q (Stone, IAEA, INDC(NDS)-0833, 2021).", "The remaining notes are on the crystal's structure and ground state.", "In our tests on oxides and fluorides of Cu or Ag that is beyond divalent, the gap in r²SCAN was typically 45 to 65% narrower than HSE06's, which may itself be too wide."], "structure": {"cell": {"a": 5.263, "c": 14.118}, "sites": [["K", "3a", 0, 0, 0], ["Cu", "3b", 0, 0, 0.5], ["F", "18h", 0.1571, 0.8429, 0.4277]], "relaxed_in": "r²SCAN", "starting_structure": "a guess, made by putting other elements into a known structure and scaling its cell"}, "values": {"sites": {"K": {"Vzz_1e21_V_per_m2": 1.23, "asymmetry": 0.0, "isotope": "39K", "quadrupole_coupling_size_MHz": 1.8, "highest_NQR_line_MHz": 0.9}, "Cu": {"Vzz_1e21_V_per_m2": 0.147, "asymmetry": 0.0, "Vzz_axis": "along c", "isotope": "63Cu", "quadrupole_coupling_size_MHz": 0.781, "highest_NQR_line_MHz": 0.391}, "F": {"Vzz_1e21_V_per_m2": 30.9, "asymmetry": 0.03}}}, "ground_state": {"method": "r²SCAN", "program": "dft", "energy_above_hull_meV_per_atom": 45, "magnetic_order": "none"}, "notes_on_the_results": {"notes": ["By Löwdin's projections, Cu's d orbitals hold 8.61 electrons, and dxy + dx²−y² − (dxz + dyz)/2 − dz² is +0.01, with z along the axis of Vzz. These counts move charge from anions to cations, so they compare only between sites with like neighbours, and to about 0.03 electron. A positive imbalance makes Vzz more positive, but uneven p orbitals, which aren't counted, often outweigh it.", "The remaining notes are on the crystal's structure and ground state.", "The crystal's relaxation began in space group R-3 with 8 atoms in the primitive cell, and ended within 0.03 Å of the higher symmetry of space group R-3m."]}, "run_times": {"this_property": ["r²SCAN single point with electric field gradients (8 atoms, 7×7×7 k-mesh): 9 s on 4 vCPUs (AMD EPYC).", "r²SCAN single point (8 atoms, 7×7×7 k-mesh): 17 s on 4 vCPUs (Intel Xeon).", "Together these used 1.7 vCPU-minutes."]}}